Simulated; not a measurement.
{"formula": "CrSnF4", "space_group": "C2/c", "property": "orbital make-up of the electronic states", "method": {"name": "r²SCAN+U (U = 1 eV on Cr), with Löwdin's projections of the states", "program": "our DFT code", "known_error": "In our tests on eleven compounds of Cr to Ni, VASP's U, which acts on other orbitals than our DFT code's, gave the d states 1 to 9 points more of the valence edge, in one made the lowest empty state another band's, and moved the d states' centre up by up to 0.4 eV and the anion's p down by up to 0.6 in the five where those were compared, while another choice of orbitals often changes a share by 10 to 60% of itself."}, "notes": ["Our DFT code projects the states on free atoms' orbitals, made orthogonal by Löwdin's method, and our own script averages over energy, so counts and shares are approximate.", "A shell's centre is the mean energy of the middle 80% of its filled states, over all its element's atoms, and its marks are the means around their 10% and 90% points. Its count includes its share of the bonds, so a formally empty shell has one too.", "What a shell has below the lowest energy that is counted, as in the 2s bands of N, O and F, is left out, so its count can be short.", "Energies are from the valence-band top, and states are counted down to −12 eV, or −17 for Sn 5s. A shell may have gaps between its marks, so its centre is a mean and needn't be a level. Weight in a distant band can pull a mark far out, and the centre too.", "The U lowers the filled states of the shell that it acts on and raises the empty ones, so these figures depend on its size.", "The shares of the highest filled and the lowest empty state are means over any states that are degenerate with them. Those within 0.3 eV can differ, since a flatter band nearby can outweigh that state.", "The rest of the states lies in shells that aren't named, such as most elements' outer s, or in no orbital, as between the atoms. Most metals' empty p shells aren't projected on, so their neighbours' counts and shares take in part of that weight.", "These states are calculated without spin–orbit coupling, which would split Sn 5p.", "The remaining notes are on the crystal's structure and ground state.", "In our tests on five chlorides and bromides, the gap in r²SCAN with a U was up to 1.5 eV too narrow. We have tested no fluoride, whose gap may be several eV too narrow.", "r²SCAN+U can choose the wrong magnetic order, or give one to a crystal that really has none."], "caution": "The crystal's structure or ground state is in some doubt; see the notes after the results.", "structure": {"cell": {"a": 14.036, "b": 4.958, "c": 5.358, "beta": 111.41}, "sites": [["Cr", "4c", 0.25, 0.25, 0], ["Sn", "4e", 0, 0.2471, 0.25], ["F", "8f", 0.0855, 0.072, 0.9926], ["F", "8f", 0.1969, 0.4381, 0.6484]], "relaxed_in": "r²SCAN+U (U = 1 eV on Cr)", "starting_structure": "a calculated one from the Alexandria database"}, "values": {"filled_shells": {"Cr 3d": {"electrons_per_atom": 4.3, "centre_eV": -1.48, "lower_mark_eV": -6.3, "upper_mark_eV": -0.1}, "Sn 5s": {"electrons_per_atom": 1.7, "centre_eV": -5.53, "lower_mark_eV": -9.6, "upper_mark_eV": -2.4}, "Sn 5p": {"electrons_per_atom": 0.9, "centre_eV": -5.65, "lower_mark_eV": -7.7, "upper_mark_eV": -2.5}, "F 2p": {"electrons_per_atom": 5.6, "centre_eV": -6.13, "lower_mark_eV": -7.8, "upper_mark_eV": -4.8}}, "shares_within_0.3_eV_of_the_valence_band_top_percent": {"Cr 3d": 82, "F 2p": 9, "Sn 5p": 2, "the rest": 7}, "shares_within_0.3_eV_of_the_conduction_band_bottom_percent": {"Sn 5p": 62, "Cr 3d": 16, "F 2p": 6, "Sn 5s": 1, "the rest": 15}, "shares_of_the_highest_filled_state_percent": {"Cr 3d": 82, "F 2p": 10, "Sn 5p": 1, "the rest": 6}, "shares_of_the_lowest_empty_state_percent": {"Sn 5p": 71, "F 2p": 3, "Cr 3d": 2, "the rest": 24}}, "ground_state": {"method": "r²SCAN+U", "program": "our DFT code", "energy_above_hull_meV_per_atom": 81, "magnetic_order": "antiferromagnetic"}, "notes_on_the_results": {"notes": ["The remaining notes are on the crystal's structure and ground state.", "The crystal's relaxation began in space group P-1 with 12 atoms in the primitive cell, and ended within 0.03 Å of the higher symmetry of space group C2/c.", "The electrons with a U may settle in several states, and this is the lowest that a search found in this cell."]}, "run_times": {"this_property": ["Our DFT code, r²SCAN+U single point with density of states (24 atoms, 75 k-points, 605-point k-mesh for the density of states, spin-polarised): 62 s on 16 vCPUs (AMD EPYC)."]}}